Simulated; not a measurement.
{"formula": "Sc5AsTe5", "space_group": "C2/m", "property": "surface energy and work function", "of": {"face": "(2 0 -1)", "terminations": ["Sc, with 3 Te at 0.16 Å beneath it as cut", "Sc3AsTe2, with Sc at 2.71 Å beneath it as cut"]}, "method": {"name": "r²SCAN+rVV10 on a slab", "program": "dft", "known_error": "In our r²SCAN tests, work functions were 0.2 eV too low on average and up to 0.7 (37 faces of 16 crystals), and five elements' mean surface energies within 21% of measurement; compounds' are untested."}, "notes": ["The surface stress is rough: in our test on one face of a metal, it went from 0.8 to 1.9 N/m with the mesh and the thickness.", "The cut breaks 8.0 Sc–Te (2.85 to 3.01 Å) and 2.0 Sc–As (2.71 Å) bonds per nm², for the two new faces together.", "The slab's two sides differ, so its energy and stress are their means, and any pair of numbers is in the order of the terminations.", "The slab is bare and stoichiometric. A learned potential (PET-OMat) chose its cut and starting positions, from which r²SCAN+rVV10 relaxed it, with its middle held. A reconstruction may have been missed, and no other thickness was tried.", "The values leave out spin–orbit coupling."], "structure": {"cell": {"a": 12.867, "b": 5.78, "c": 8.125, "beta": 108.64}, "sites": [["Sc", "2a", 0, 0, 0], ["Sc", "4i", 0.3434, 0, 0.1582], ["Sc", "4i", 0.3462, 0, 0.6857], ["As", "2b", 0, 0.5, 0], ["Te", "2d", 0, 0.5, 0.5], ["Te", "4i", 0.1644, 0, 0.8254], ["Te", "4i", 0.1709, 0, 0.3358]], "relaxed_in": "r²SCAN+rVV10", "starting_structure": "a calculated one from the Alexandria database", "slab": {"atoms": 22, "thickness_A": 11.5, "surface_cell": {"a": 5.78, "b": 9.07, "gamma": 71.4}}}, "values": {"mean_surface_energy_J_per_m2": 0.62, "work_function_eV": [3.98, 3.59], "mean_tensile_surface_stress_averaged_over_directions_N_per_m": 1.2, "outer_atoms_move_out_from_slab_middle_A": [{"Sc": -0.24}, {"Sc": -0.11, "Te": {"least": 0.24, "greatest": 0.52}, "As": 0.04}]}, "ground_state": {"method": "r²SCAN+rVV10", "program": "dft", "energy_above_hull_meV_per_atom": 44, "magnetic_order": "none"}, "run_times": {"this_property": ["The learned potential PET-OMat, first guess at the structure, which DFT may not use (11 atoms): 14 s on 4 vCPUs (AMD EPYC).", "The learned potential PET-OMat, screening and relaxations of candidate slabs, 3 runs (at most 112 atoms): from 40 s (1 face) to 3.4 min (15 faces) on 16 vCPUs, summing to 5.1 min.", "r²SCAN+rVV10 relaxation in a fixed cell, 3 runs (cell with vacuum): from 51 s (44 atoms, 15 k-points, 5 steps) to 3.2 min (44 atoms, 24 k-points, 4 steps) on 16 vCPUs, summing to 5.5 min.", "r²SCAN+rVV10 relaxation in a fixed cell (22 atoms, 28 k-points, cell with vacuum, 4 steps): 5 s on one H100 GPU.", "r²SCAN+rVV10 single point, 5 runs: from 74 s (22 atoms, 432 k-points) to 3.6 min (44 atoms, 48 k-points, cell with vacuum) on 16 vCPUs, summing to 11 min.", "r²SCAN+rVV10 single point (11 atoms, 900 k-points): 4 s on one H100 GPU.", "r²SCAN+rVV10 single point, 2 runs: 97 s (11 atoms, 720 k-points) and 2.1 min (22 atoms, 60 k-points, cell with vacuum) on 4 vCPUs (AMD EPYC 9R45).", "Together these used 6.1 vCPU-hours and 9 s of an H100.", "These runs were for 4 cuts of its faces together."]}}